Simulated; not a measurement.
{"series": "Core levels of the products of the adsorption of chlorinating gases on bare α-Al₂O₃(0001)", "what_changes": "the gas", "about": "These values are gathered from the members' own records, and the series may have further members that aren't given here. A pair of members is compared in the methods that have both. The methods disagree on it if two put it in opposite orders, each by more than any stated margin, and it's otherwise too close to tell if one is within that margin. Signs are counted likewise. A percentage is null where the mean size is within the margin. Agreement between methods doesn't show that they're right.", "quantities": [{"quantity": "Cl 2p3/2 binding energy from the clean face's vacuum level, in eV", "methods_and_checks": ["Plane-wave PAW DFT in VASP 6.6.1, as the difference of total energies with and without a core hole, corrected on a surface for the hole's periodic images. Each functional takes the same structure, which r²SCAN+rVV10 in our DFT code relaxed, mostly from a learned potential's proposal. Each element's binding energies are tied to one measured line, so the functionals' agreement on their size shows little, and it's their changes between members that test them. The runs have a frozen core, and on our test molecules r²SCAN's 2p shifts of Al, Si, P and S were on average 6 to 7% larger than all-electron PySCF's, by up to 0.6 eV, and some metals' were off by as large a share or more. A small shift whose initial- and final-state parts nearly cancel can be off by a larger one. A member with unlike atoms of an element gives the sort that its note names. Unless the quantity names an element, that atom can be of another element from one member to the next, as the one that binds comes first. Outside metals each face has its own zero, its vacuum level, so a change of binding energy between faces includes that of their potentials, and spectra wouldn't show it as it stands. Members can differ in their site and coverage, and their own records have the known errors."], "members": [{"member": "HCl", "note": "2p3/2 of Cl, bonded to Al of the surface; its sort is unchecked against measurements", "r²SCAN": 203.65, "HSE06": 203.62, "PBEsol": 203.7}, {"member": "Cl2", "note": "2p3/2 of Cl, bonded to O of the surface; its own record has a doubt; its sort is unchecked against measurements. Its energy was slow to settle, probably as electrons drifted into a level that the hole pulls down, so every functional's value may include some or all of that transfer.", "r²SCAN": 205.3, "HSE06": 205.78, "PBEsol": 205.13}, {"member": "BCl3", "note": "2p3/2 of Cl in BCl2, bonded to B, and to Al of the surface; its sort is unchecked against measurements", "r²SCAN": 204.91, "HSE06": 204.89, "PBEsol": 204.92}], "agreement": {"margin": 0.1, "all methods": {"on_each_member's_sign": {"agree": 3, "disagree": 0}, "on_each_pair's_order": {"agree": 3, "disagree": 0}}, "HSE06 against r²SCAN": {"on_each_member's_sign": {"agree": 3, "disagree": 0}, "on_each_pair's_order": {"agree": 3, "disagree": 0}, "mean_difference": 0.143, "mean_absolute_difference_as_percent_of_the_mean_size": 0.1, "mean_absolute_difference_in_changes_between_members_as_percent_of_their_mean_size": 30.9}, "PBEsol against r²SCAN": {"on_each_member's_sign": {"agree": 3, "disagree": 0}, "on_each_pair's_order": {"agree": 3, "disagree": 0}, "mean_difference": -0.0367, "mean_absolute_difference_as_percent_of_the_mean_size": 0.0, "mean_absolute_difference_in_changes_between_members_as_percent_of_their_mean_size": 13.3}}}, {"quantity": "shift of the named atom's line from the free molecule's, in eV", "methods_and_checks": ["Plane-wave PAW DFT in VASP 6.6.1, as the difference of total energies with and without a core hole, corrected on a surface for the hole's periodic images. Each functional takes the same structure, which r²SCAN+rVV10 in our DFT code relaxed, mostly from a learned potential's proposal. Each element's binding energies are tied to one measured line, so the functionals' agreement on their size shows little, and it's their changes between members that test them. The runs have a frozen core, and on our test molecules r²SCAN's 2p shifts of Al, Si, P and S were on average 6 to 7% larger than all-electron PySCF's, by up to 0.6 eV, and some metals' were off by as large a share or more. A small shift whose initial- and final-state parts nearly cancel can be off by a larger one. A member with unlike atoms of an element gives the sort that its note names. Unless the quantity names an element, that atom can be of another element from one member to the next, as the one that binds comes first. Outside metals each face has its own zero, its vacuum level, so a change of binding energy between faces includes that of their potentials, and spectra wouldn't show it as it stands. Members can differ in their site and coverage, and their own records have the known errors."], "members": [{"member": "HCl", "note": "2p3/2 of Cl, bonded to Al of the surface; counted from free HCl's Cl bonded to H; its sort is unchecked against measurements", "r²SCAN": -3.74, "HSE06": -3.77, "PBEsol": -3.69}, {"member": "Cl2", "note": "2p3/2 of Cl, bonded to O of the surface; counted from free Cl2's Cl bonded to Cl; its own record has a doubt; its sort is unchecked against measurements. Its energy was slow to settle, probably as electrons drifted into a level that the hole pulls down, so every functional's value may include some or all of that transfer.", "r²SCAN": -2.62, "HSE06": -2.12, "PBEsol": -2.78}, {"member": "BCl3", "note": "1s of B in BCl2, bonded to 2 Cl, and to 2 O of the surface; counted from free BCl3's B bonded to 3 Cl; its sort is unchecked against measurements", "r²SCAN": -1.33, "HSE06": -1.38, "PBEsol": -1.34}], "agreement": {"margin": 0.1, "all methods": {"on_each_member's_sign": {"agree": 3, "disagree": 0}, "on_each_pair's_order": {"agree": 3, "disagree": 0}}, "HSE06 against r²SCAN": {"on_each_member's_sign": {"agree": 3, "disagree": 0}, "on_each_pair's_order": {"agree": 3, "disagree": 0}, "mean_difference": 0.14, "mean_absolute_difference_as_percent_of_the_mean_size": 7.5, "mean_absolute_difference_in_changes_between_members_as_percent_of_their_mean_size": 22.8}, "PBEsol against r²SCAN": {"on_each_member's_sign": {"agree": 3, "disagree": 0}, "on_each_pair's_order": {"agree": 3, "disagree": 0}, "mean_difference": -0.04, "mean_absolute_difference_as_percent_of_the_mean_size": 2.9, "mean_absolute_difference_in_changes_between_members_as_percent_of_their_mean_size": 8.7}}}, {"quantity": "shift from the substrate's own line, of a surface atom that the species has changed, in eV", "methods_and_checks": ["Plane-wave PAW DFT in VASP 6.6.1, as the difference of total energies with and without a core hole, corrected on a surface for the hole's periodic images. Each functional takes the same structure, which r²SCAN+rVV10 in our DFT code relaxed, mostly from a learned potential's proposal. Each element's binding energies are tied to one measured line, so the functionals' agreement on their size shows little, and it's their changes between members that test them. The runs have a frozen core, and on our test molecules r²SCAN's 2p shifts of Al, Si, P and S were on average 6 to 7% larger than all-electron PySCF's, by up to 0.6 eV, and some metals' were off by as large a share or more. A small shift whose initial- and final-state parts nearly cancel can be off by a larger one. A member with unlike atoms of an element gives the sort that its note names. Unless the quantity names an element, that atom can be of another element from one member to the next, as the one that binds comes first. Outside metals each face has its own zero, its vacuum level, so a change of binding energy between faces includes that of their potentials, and spectra wouldn't show it as it stands. Members can differ in their site and coverage, and their own records have the known errors."], "members": [{"member": "HCl", "note": "2p3/2 of surface Al bonded to 3 O, and to Cl of the species; its sort is unchecked against measurements", "r²SCAN": 0.01, "HSE06": 0.06, "PBEsol": 0.09}, {"member": "Cl2", "note": "1s of surface O bonded to 3 Al, and to Cl of the species; its own record has a doubt; its sort is unchecked against measurements. Its energy was slow to settle, probably as electrons drifted into a level that the hole pulls down, so every functional's value may include some or all of that transfer.", "r²SCAN": 2.8, "HSE06": 3.06, "PBEsol": 2.75}, {"member": "BCl3", "note": "1s of surface O bonded to 2 Al, and to B of the species; its sort is unchecked against measurements", "r²SCAN": 1.48, "HSE06": 1.49, "PBEsol": 1.4}], "agreement": {"margin": 0.1, "all methods": {"on_each_member's_sign": {"agree": 2, "disagree": 0, "too_close_to_tell": 1}, "on_each_pair's_order": {"agree": 3, "disagree": 0}}, "HSE06 against r²SCAN": {"on_each_member's_sign": {"agree": 2, "disagree": 0, "too_close_to_tell": 1}, "on_each_pair's_order": {"agree": 3, "disagree": 0}, "mean_difference": 0.107, "mean_absolute_difference_as_percent_of_the_mean_size": 7.5, "mean_absolute_difference_in_changes_between_members_as_percent_of_their_mean_size": 9.0}, "PBEsol against r²SCAN": {"on_each_member's_sign": {"agree": 2, "disagree": 0, "too_close_to_tell": 1}, "on_each_pair's_order": {"agree": 3, "disagree": 0}, "mean_difference": -0.0167, "mean_absolute_difference_as_percent_of_the_mean_size": 4.9, "mean_absolute_difference_in_changes_between_members_as_percent_of_their_mean_size": 5.7}}}]}